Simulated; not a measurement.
{"material": "amorphous Sc₀.₈Ho₀.₂O₁.₀₉N₀.₂₇ on monolayer WSe₂", "family": "amorphous insulators on monolayer channels", "design": {"channel": "WSe2", "host": "Sc", "guest": "Ho", "share": 0.2, "nitrogen": 0.2}, "what": "one cell of amorphous Sc₀.₈Ho₀.₂O₁.₀₉N₀.₂₇", "formula": "Ho9Sc36N13O48", "method": "Quenched from the melt with the learned potential PET-MAD, which also gave the vibrations, and relaxed with its cell in r²SCAN (our DFT code). The gap with vibrations is from one snapshot, so its difference from the gap at rest is noisy. A gap is at Γ. It passes over one filled level for every 20 anions, and up to as many empty ones that are spread over fewer than ten atoms. Our DFT code is version 0.2.0, and VASP is version 6.6.1, in our patched build r10. PET-MAD gives forces in two ways, as the gradient of its energy and by a quicker direct prediction, which needn't agree with it. This cell was quenched with the gradient, and the glasses in the method's own check against measurements with the direct forces. The optical permittivity is from r²SCAN in VASP.", "check_against_measurements": {"summary": "This method failed its check, against 20 barriers for holes by photoemission on MoS₂ and WS₂ of one or more layers. A change of insulator was 1.31 eV off (root mean square), where 0.5 was allowed and predicting no change gives 1.28. The values were 1.0 eV off, and the worst, one each of TiO₂ and ZnO, 2.5 eV. Three changes of channel on silica were 0.95 eV off, against 0.57. Six conduction edges by internal photoemission were from 0.4 eV too low to 1.4 eV too high. These figures are from before hydrogen was tethered to the anions in the melt. The channel's gap, which the barrier for electrons subtracts, is unchecked, as are the density, the permittivity and the bonds.", "properties": {}}, "known_limit": "Where our DFT code holds a lanthanide's 4f shell in the core, it uses pslibrary's PAW files with an added f projector. That projector was set by agreement with VASP, so a repeat in VASP isn't wholly independent.", "caveats": ["The learned potential treated Ho as Y. DFT has Ho with its 4f shell in the core, so the edges leave out any 4f levels.", "By our own rule, a cell is partly crystallised if its cations' strongest Bragg peak is over half a perfect crystal's. Glassy ones have 0.15 to 0.4 of it, and some lie between.", "The hybrid's gaps of these glasses can miss those of real films by about 2 eV either way. Silica's is 9.9 eV against a measured 8.9 (Afanas'ev and Stesmans, 2000)."], "quench_ps": 13.8, "partly_crystallised": false, "density_g_cm3": 5.031, "optical_permittivity_zz": 4.938, "gap_ev": {"r2scan": 3.14, "hse06": 4.111, "dielectric_dependent_pbe0": 4.452, "dielectric_dependent_pbe0_with_vibrations": 4.429}, "cations": {"Ho": {"anions_around": 6.667, "median_bond_angstrom": 2.309}, "Sc": {"anions_around": 5.639, "median_bond_angstrom": 2.136}}, "largest_force_left_ev_angstrom": 0.043, "structure_from_learned_potential": {"lattice_angstrom": [[11.06, 0.0, 0.0], [0.0, 11.06, 0.0], [0.0, 0.0, 11.06]], "sites_fractional": [["O", 0.9867, 0.2217, 0.7482], ["O", 0.6125, 0.2211, 0.1225], ["O", 0.3915, 0.9585, 0.3115], ["Sc", 0.9125, 0.861, 0.7807], ["N", 0.2262, 0.4407, 0.6611], ["O", 0.7108, 0.0367, 0.5646], ["Sc", 0.2538, 0.2693, 0.2416], ["Sc", 0.0362, 0.5836, 0.835], ["Sc", 0.2888, 0.5495, 0.3216], ["O", 0.3804, 0.701, 0.381], ["Sc", 0.9358, 0.0951, 0.923], ["O", 0.1476, 0.1309, 0.3151], ["N", 0.8327, 0.0547, 0.0827], ["Sc", 0.747, 0.4137, 0.5336], ["Sc", 0.5369, 0.356, 0.7633], ["O", 0.2425, 0.1578, 0.8099], ["Sc", 0.2401, 0.0742, 0.9895], ["Sc", 0.3086, 0.3337, 0.5232], ["O", 0.626, 0.0615, 0.3226], ["O", 0.3173, 0.689, 0.6442], ["Ho", 0.5644, 0.1624, 0.5039], ["Sc", 0.0299, 0.7244, 0.2875], ["Sc", 0.6857, 0.1275, 0.9686], ["Sc", 0.7706, 0.1817, 0.24], ["N", 0.7031, 0.2873, 0.6756], ["N", 0.3791, 0.4096, 0.8928], ["Sc", 0.8572, 0.6441, 0.0539], ["O", 0.479, 0.0152, 0.6235], ["O", 0.7003, 0.7231, 0.0068], ["N", 0.8919, 0.0707, 0.3313], ["Ho", 0.7752, 0.9343, 0.4093], ["O", 0.0666, 0.9657, 0.8341], ["O", 0.2002, 0.6746, 0.8846], ["O", 0.1577, 0.2093, 0.5598], ["Sc", 0.749, 0.8902, 0.1035], ["O", 0.642, 0.4448, 0.8922], ["Ho", 0.4721, 0.8451, 0.9646], ["N", 0.0501, 0.7557, 0.6598], ["O", 0.9663, 0.0305, 0.58], ["Ho", 0.9853, 0.3419, 0.047], ["N", 0.7987, 0.0152, 0.8199], ["O", 0.8955, 0.5044, 0.9438], ["O", 0.9123, 0.592, 0.2225], ["Sc", 0.4793, 0.6333, 0.5275], ["Sc", 0.792, 0.3901, 0.8196], ["Ho", 0.229, 0.8375, 0.7425], ["Ho", 0.0241, 0.0147, 0.1872], ["O", 0.9523, 0.7316, 0.9115], ["O", 0.5125, 0.5394, 0.6915], ["O", 0.4317, 0.2562, 0.6453], ["Sc", 0.8841, 0.6562, 0.5915], ["O", 0.7743, 0.5293, 0.6892], ["Sc", 0.0482, 0.3492, 0.6303], ["Sc", 0.5566, 0.4399, 0.3209], ["O", 0.6998, 0.8114, 0.2648], ["O", 0.0757, 0.156, 0.0353], ["O", 0.8972, 0.3142, 0.2205], ["Sc", 0.8157, 0.1322, 0.6768], ["N", 0.3543, 0.1797, 0.1041], ["O", 0.6322, 0.5532, 0.4504], ["O", 0.585, 0.7962, 0.4994], ["O", 0.2081, 0.9646, 0.586], ["Sc", 0.3654, 0.574, 0.7891], ["Ho", 0.2542, 0.5225, 0.0442], ["O", 0.6625, 0.5469, 0.2133], ["O", 0.6607, 0.3093, 0.3967], ["O", 0.1969, 0.3842, 0.3836], ["O", 0.8639, 0.5315, 0.4519], ["Sc", 0.2368, 0.3385, 0.8158], ["O", 0.1232, 0.6066, 0.4081], ["Ho", 0.6526, 0.6415, 0.8097], ["Sc", 0.7641, 0.6388, 0.339], ["N", 0.903, 0.7744, 0.4329], ["Sc", 0.5351, 0.6103, 0.0992], ["O", 0.3793, 0.1954, 0.3944], ["O", 0.4105, 0.4728, 0.4447], ["O", 0.9326, 0.3128, 0.4948], ["Sc", 0.4674, 0.3115, 0.0348], ["Sc", 0.1124, 0.0901, 0.6933], ["O", 0.9448, 0.8178, 0.134], ["N", 0.1982, 0.9251, 0.0874], ["Sc", 0.0055, 0.1562, 0.438], ["O", 0.1176, 0.4349, 0.9134], ["Sc", 0.2817, 0.8233, 0.2202], ["O", 0.5889, 0.9827, 0.0546], ["O", 0.7775, 0.7746, 0.6923], ["O", 0.4596, 0.6422, 0.9311], ["O", 0.5304, 0.1943, 0.877], ["O", 0.547, 0.8084, 0.7852], ["Sc", 0.1063, 0.7834, 0.0229], ["Sc", 0.2733, 0.0411, 0.4218], ["Sc", 0.4961, 0.0833, 0.1937], ["Sc", 0.4161, 0.1033, 0.7623], ["O", 0.1362, 0.88, 0.3466], ["Ho", 0.0015, 0.4396, 0.334], ["N", 0.4126, 0.4603, 0.1756], ["Sc", 0.1618, 0.6042, 0.5855], ["O", 0.0047, 0.5232, 0.6654], ["O", 0.1418, 0.3981, 0.1607], ["O", 0.833, 0.2521, 0.9368], ["Sc", 0.045, 0.8725, 0.5113], ["Sc", 0.6193, 0.8948, 0.6514], ["O", 0.3447, 0.9589, 0.8649], ["Sc", 0.517, 0.8202, 0.3227], ["N", 0.1758, 0.6742, 0.1618], ["N", 0.4549, 0.765, 0.1537]]}, "structure_after_r2scan": {"lattice_angstrom": [[10.978, 0.065, 0.204], [0.065, 11.067, -0.047], [0.204, -0.047, 11.014]], "sites_fractional": [["O", 0.9877, 0.2265, 0.7437], ["O", 0.6094, 0.2274, 0.13], ["O", 0.3867, 0.9619, 0.3122], ["Sc", 0.9118, 0.8553, 0.7888], ["N", 0.2276, 0.4382, 0.66], ["O", 0.7131, 0.0295, 0.5662], ["Sc", 0.252, 0.2739, 0.2396], ["Sc", 0.0356, 0.5852, 0.8376], ["Sc", 0.2923, 0.5539, 0.3217], ["O", 0.3841, 0.702, 0.3832], ["Sc", 0.9353, 0.0947, 0.9256], ["O", 0.1471, 0.1342, 0.3097], ["N", 0.8316, 0.0565, 0.086], ["Sc", 0.7502, 0.4102, 0.5296], ["Sc", 0.5373, 0.3557, 0.7596], ["O", 0.2425, 0.157, 0.8074], ["Sc", 0.2417, 0.0757, 0.9895], ["Sc", 0.3155, 0.3335, 0.5187], ["O", 0.6224, 0.0525, 0.3256], ["O", 0.3176, 0.6861, 0.6434], ["Ho", 0.5695, 0.1567, 0.5043], ["Sc", 0.0278, 0.7284, 0.2895], ["Sc", 0.6839, 0.1286, 0.9706], ["Sc", 0.7685, 0.1867, 0.2441], ["N", 0.7055, 0.2832, 0.6716], ["N", 0.3763, 0.4105, 0.8902], ["Sc", 0.8428, 0.6363, 0.0596], ["O", 0.4809, 0.0107, 0.6218], ["O", 0.6922, 0.7245, 0.0023], ["N", 0.8892, 0.0752, 0.334], ["Ho", 0.7761, 0.9331, 0.4042], ["O", 0.0654, 0.9645, 0.8324], ["O", 0.1997, 0.6746, 0.8846], ["O", 0.1655, 0.2025, 0.5519], ["Sc", 0.7462, 0.8931, 0.101], ["O", 0.6385, 0.4414, 0.8928], ["Ho", 0.4745, 0.8462, 0.9652], ["N", 0.0494, 0.7529, 0.6667], ["O", 0.9695, 0.0333, 0.5805], ["Ho", 0.9827, 0.3429, 0.0461], ["N", 0.7968, 0.0149, 0.8256], ["O", 0.889, 0.5025, 0.9441], ["O", 0.9141, 0.5946, 0.2221], ["Sc", 0.481, 0.6304, 0.5253], ["Sc", 0.7932, 0.3871, 0.8175], ["Ho", 0.2326, 0.8386, 0.7439], ["Ho", 0.0221, 0.0173, 0.1861], ["O", 0.9477, 0.7304, 0.9223], ["O", 0.5148, 0.5369, 0.6904], ["O", 0.4352, 0.2541, 0.6415], ["Sc", 0.8842, 0.6535, 0.5942], ["O", 0.7717, 0.5244, 0.6862], ["Sc", 0.0524, 0.3494, 0.6239], ["Sc", 0.5621, 0.4337, 0.3128], ["O", 0.7038, 0.8094, 0.2617], ["O", 0.0735, 0.1582, 0.0334], ["O", 0.8956, 0.318, 0.222], ["Sc", 0.816, 0.1259, 0.6774], ["N", 0.354, 0.1829, 0.101], ["O", 0.6331, 0.5431, 0.4447], ["O", 0.5934, 0.787, 0.4952], ["O", 0.2097, 0.96, 0.5877], ["Sc", 0.3654, 0.5769, 0.7913], ["Ho", 0.2524, 0.5221, 0.0451], ["O", 0.6685, 0.5494, 0.2053], ["O", 0.6642, 0.302, 0.3916], ["O", 0.1967, 0.3876, 0.3865], ["O", 0.8647, 0.534, 0.4506], ["Sc", 0.2352, 0.3384, 0.8154], ["O", 0.1232, 0.6117, 0.4102], ["Ho", 0.6496, 0.6369, 0.8103], ["Sc", 0.7605, 0.64, 0.3424], ["N", 0.9019, 0.7764, 0.4394], ["Sc", 0.5331, 0.6137, 0.0997], ["O", 0.3864, 0.196, 0.3849], ["O", 0.4129, 0.4722, 0.44], ["O", 0.9359, 0.3175, 0.4909], ["Sc", 0.4692, 0.3153, 0.0312], ["Sc", 0.1134, 0.0901, 0.6924], ["O", 0.9482, 0.8267, 0.1429], ["N", 0.2004, 0.925, 0.0858], ["Sc", 0.0042, 0.1571, 0.4361], ["O", 0.1164, 0.4385, 0.9174], ["Sc", 0.2811, 0.8281, 0.2214], ["O", 0.5866, 0.9861, 0.0557], ["O", 0.776, 0.77, 0.7018], ["O", 0.4557, 0.6418, 0.9361], ["O", 0.5325, 0.1955, 0.8759], ["O", 0.5361, 0.7981, 0.7789], ["Sc", 0.1055, 0.7826, 0.0273], ["Sc", 0.2685, 0.0493, 0.4243], ["Sc", 0.4904, 0.0924, 0.2018], ["Sc", 0.4195, 0.103, 0.7626], ["O", 0.132, 0.886, 0.3481], ["Ho", 0.0038, 0.4428, 0.3302], ["N", 0.4117, 0.462, 0.1732], ["Sc", 0.1638, 0.6036, 0.5861], ["O", 0.0041, 0.5206, 0.6691], ["O", 0.1378, 0.3988, 0.1606], ["O", 0.8323, 0.2524, 0.9384], ["Sc", 0.0455, 0.8712, 0.5158], ["Sc", 0.6193, 0.8854, 0.6482], ["O", 0.349, 0.9596, 0.8649], ["Sc", 0.5168, 0.8272, 0.3231], ["N", 0.1799, 0.6767, 0.164], ["N", 0.4584, 0.7707, 0.1568]]}, "run_times": ["r²SCAN and HSE06 on the channel in our DFT code, 2 runs (3 to 12 atoms): 24 to 45 s each on 16 vCPUs (AMD EPYC, Intel Xeon).", "melt and quench of the film with PET-MAD, 16 runs (139 atoms): 805 to 3,148 s each on 4 vCPUs (AMD EPYC, Intel Xeon).", "relaxation of the sheet on the film with PET-MAD and D3, 16 runs (175 atoms): 411 to 931 s each on 4 vCPUs (AMD EPYC).", "r²SCAN+rVV10 relaxation of the stack in our DFT code, 16 runs (175 atoms): 119 to 485 s each on 16 vCPUs (AMD EPYC, Intel Xeon).", "melt, quench and vibrations of the glass with PET-MAD, on its energy's gradient, 6 runs (106 atoms): 2,208 to 3,934 s each on 4 vCPUs (AMD EPYC, Intel Xeon).", "r²SCAN relaxation of the glass in our DFT code, 6 runs (106 atoms): 107 to 271 s each on 16 vCPUs (AMD EPYC).", "levels of the glass in our DFT code, once with HSE06 and twice with dielectric-dependent PBE0, 6 runs (106 atoms): 242 to 672 s each on 16 vCPUs (AMD EPYC, Intel Xeon)."]}